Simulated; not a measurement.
{"formula": "La2CuIn8", "space_group": "P4/mmm", "property": "Bader charges", "method": {"name": "r²SCAN, with Bader's analysis of the density", "program": "our DFT code", "known_error": "In our tests on over 100 crystals, our DFT code's and VASP's mean charges of an element differed by 0.01 e in the median, and by about 0.3 e at most, in perchlorates, where our DFT code's match a calculation with all the electrons."}, "notes": ["Sites are numbered by element in the order of the structure's list, and are given only where an element's atoms differ by 0.05 e or more.", "A Bader charge is not an oxidation state: in a salt it's usually smaller, and in an alloy it also counts how the atoms share the space.", "Our own script averages the atoms' charges, and gives any maximum of the density on a bond between two like atoms of a non-metal or metalloid to those atoms.", "Electrons between the atoms, as in an electride, count as an atom's unless the density has a maximum there."], "values": {"mean_charges_e": {"La": 1.23, "Cu": -0.36, "In": -0.26}, "charges_of_unlike_sites_e": {"In1": -0.41, "In2": -0.39, "In3": -0.13}, "mean_basin_volumes_Å3": {"La": 23.5, "Cu": 16.9, "In": 27.0}}, "structure": {"cell": {"a": 4.768, "c": 12.307}, "sites": [["La", "2g", 0, 0, 0.308], ["Cu", "1a", 0, 0, 0], ["In", "2e", 0, 0.5, 0.5], ["In", "2h", 0.5, 0.5, 0.3049], ["In", "4i", 0, 0.5, 0.1195]], "relaxed_in": "r²SCAN", "starting_structure": "a calculated one from the Alexandria database"}, "ground_state": {"method": "r²SCAN", "program": "our DFT code", "energy_above_hull_meV_per_atom": 17, "magnetic_order": "none"}, "run_times": {"this_property": ["Our DFT code, r²SCAN single point with Bader charges (11 atoms, 324 k-points): 25 s on 4 vCPUs (AMD EPYC)."]}}